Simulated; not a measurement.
{"formula": "V4MnRu5", "space_group": "P4/mmm", "property": "Bader charges", "method": {"name": "r²SCAN, with Bader's analysis of the density", "program": "our DFT code", "known_error": "In our tests on over 100 crystals, our DFT code's and VASP's mean charges of an element differed by 0.01 e in the median, and by about 0.3 e at most, in perchlorates, where our DFT code's match a calculation with all the electrons."}, "notes": ["Sites are numbered by element in the order of the structure's list, and are given only where an element's atoms differ by 0.05 e or more.", "A Bader charge is not an oxidation state: in a salt it's usually smaller, and in an alloy it also counts how the atoms share the space.", "Our own script averages the atoms' charges, and gives any maximum of the density on a bond between two like atoms of a non-metal or metalloid to those atoms.", "Electrons between the atoms, as in an electride, count as an atom's unless the density has a maximum there.", "The remaining notes are on the crystal's structure and ground state.", "r²SCAN can give a metal moments that are too large, or that the real one lacks, and can choose the wrong order."], "values": {"mean_charges_e": {"V": 1.14, "Mn": 0.66, "Ru": -1.04}, "charges_of_unlike_sites_e": {"Ru1": -1.1, "Ru2": -0.99, "Ru3": -1.07}, "mean_basin_volumes_Å3": {"V": 9.2, "Mn": 10.8, "Ru": 17.5}}, "structure": {"cell": {"a": 2.998, "c": 15.02}, "sites": [["V", "2g", 0, 0, 0.1968], ["V", "2g", 0, 0, 0.3994], ["Mn", "1a", 0, 0, 0], ["Ru", "1d", 0.5, 0.5, 0.5], ["Ru", "2h", 0.5, 0.5, 0.1079], ["Ru", "2h", 0.5, 0.5, 0.3028]], "relaxed_in": "r²SCAN", "starting_structure": "a calculated one from the Alexandria database"}, "ground_state": {"method": "r²SCAN", "program": "our DFT code", "energy_above_hull_meV_per_atom": 13, "magnetic_order": "ferromagnetic"}, "run_times": {"this_property": ["Our DFT code, r²SCAN single point with Bader charges (10 atoms, 1,152 k-points, spin-polarised): 49 s on 16 vCPUs (AMD EPYC)."]}}